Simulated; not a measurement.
{"formula": "Y3Pd4Zn7", "space_group": "C2/m", "property": "optical response and colour of a metal", "method": {"name": "r²SCAN", "program": "dft", "known_error": "In our tests on 21 metals, its reflectance near 633 nm missed the measured one by 4 percentage points in the median, but by 19 to 28 in copper, TiN and AuAl₂, and in an earlier test by 38 in VN."}, "notes": ["The spectrum is that of independent particles, without local fields or spin–orbit coupling. The free electrons' damping isn't calculated, but taken as 0.1 eV. The transitions between bands are smeared by 0.1 eV, and their lifetimes, which would smooth peaks and dips, are left out.", "A reflectance is a flat surface's at normal incidence, and the colour is that of its mirror reflection in daylight. They and ε are means over polarisations. The film is free-standing and has that mean ε, and the sunlight is AM1.5G. The sphere is far smaller than the wavelength, and a value for a range is a mean over photon energy.", "The lowest plasmon is taken as the first energy at which ε₁ rises through zero with an ε₂ under 2, or under 5 if that zero is sharp. The strongest peak of energy loss can lie far higher. Over 8 eV ε₁ often grazes zero, so the plasmon can be many eV wide, and another zero could have counted. Its energy hasn't been tested against measurement."], "values": {"unscreened_plasma_energy_of_free_electrons_eV": 4.07, "least_unscreened_plasma_energy_over_polarisations_eV": 3.44, "polarisation_of_plasmon_and_onset": "in the direction in which the crystal conducts best", "lowest_plasmon_eV": 12.67, "interband_onset_eV": null, "reflectance_percent": {"450 nm": 54, "550 nm": 64, "633 nm": 67, "650 nm": 68}, "permittivity_at_633_nm": {"ε1": -12, "ε2": 16}, "interband_ε2": {"0.5 eV": 105, "0.75 eV": 64, "1 eV": 45, "1.25 eV": 32, "1.5 eV": 24, "2 eV": 15, "3 eV": 7.6, "5 eV": 5.4}, "plasmonic_quality_−ε1/ε2_at_633_nm": 0.74, "colour_CIELAB": {"L*": 84, "a*": -1, "b*": 9, "C*": 9}, "sunlight_absorbed_by_an_opaque_piece_percent": 32, "daylight_through_a_10_nm_film_percent": 31, "width_of_hyperbolic_range_eV": 0.0, "absorption_of_a_small_sphere_in_water_um2_per_um3": {"400 to 700 nm": 24, "700 to 1350 nm": 4.1}, "mean_interband_ε2_from_800_to_2500_nm": 49}, "structure": {"cell": {"a": 15.144, "b": 4.353, "c": 9.088, "beta": 124.3}, "sites": [["Y", "2a", 0, 0, 0], ["Y", "4i", 0.3013, 0, 0.2967], ["Pd", "4i", 0.1179, 0, 0.8368], ["Pd", "4i", 0.329, 0, 0.6978], ["Zn", "2c", 0, 0, 0.5], ["Zn", "4i", 0.1323, 0, 0.4116], ["Zn", "4i", 0.3264, 0, 0.9783], ["Zn", "4i", 0.4971, 0, 0.7002]], "relaxed_in": "r²SCAN", "starting_structure": "a guess, made by putting other elements into a known structure and scaling its cell"}, "ground_state": {"method": "r²SCAN", "program": "dft", "energy_above_hull_meV_per_atom": 26, "magnetic_order": "none"}, "notes_on_the_results": {"notes": ["The free electrons' plasma energy is 4.07 eV (5.0 along b, 3.5 perpendicular to the bc plane and 3.4 along c). The plasmon is given for light polarised in the direction in which the crystal conducts best. That polarisation's ε₁ first rises through zero at 2.96 eV, but with an ε₂ of 7.0 that is too damped to count as a plasmon. The lowest zero that is sharp, or has little loss, is the plasmon at 12.67 eV.", "For light polarised in the direction in which the crystal conducts best, the ε₂ of the transitions between bands is already over 1 at 0.3 eV, the lowest energy that is looked at, so no onset is given. A clear window, in which it stays under 1 just above the plasmon, is looked for only where the plasmon lies under 5 eV.", "At 633 nm, depending on the polarisation, the reflectance runs from 65 to 72%, a contrast of 7 points.", "The absorption of a small sphere of it in water has no strong, clear peak between 0.5 and 5 eV, but rises to 84 μm² per μm³ by 5 eV. The sphere's plasmon needs ε₁ near −3.5 and a small ε₂.", "From 2.96 eV to 3.63 eV, ε₁ is negative for one polarisation and positive for another, and that is the widest of several such stretches. But to count as hyperbolic it has to be larger in size than ε₂ in both, and no such range is 0.05 eV wide. Within that stretch it comes nearest at 3.08 eV, where ε is −4.0 + 8.6i along c and 0.48 + 8.0i along b."]}, "run_times": {"this_property": ["r²SCAN single point with independent-particle optics (14 atoms, 240 k-points, 120-point k-mesh for the optics, 205 bands, k·p interpolation between the k-points): 98 s on 16 vCPUs (AMD EPYC)."]}}